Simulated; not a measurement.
{"formula": "Sr3P3N7", "space_group": "P2/c", "property": "dielectric response", "method": {"name": "r²SCAN perturbation theory, at 0 K", "program": "dft", "known_error": "In our tests against measurements, in r²SCAN, electronic permittivities of main-group and closed-shell compounds were typically 4% too high (65 crystals), and static ones under 20 were 4% off (85, mostly measured at room temperature)."}, "notes": ["The indices and the reflectance, at normal incidence, hold well below the gap and above the vibrations, and the polarisability is by Clausius and Mossotti's relation. A single permittivity is a mean over directions, and the single index and the reflectance follow from the mean electronic permittivity. The principal indices are listed lowest first, and the birefringence is their spread.", "Tensors have x along a and y in the plane of a and b, and a Born tensor is that of the atom at its site's listed position, with a row for each direction of the field. An element's sites are numbered in the structure's order.", "The listed frequencies are harmonic, at Γ and transverse, with each degenerate set given once. Stability away from Γ wasn't calculated.", "The remaining notes are on the crystal's structure and ground state.", "The gap in r²SCAN is typically 20 to 30% too narrow, by our tests."], "caution": "Some of these results are doubtful; see the notes after them.", "values": {"static_permittivity": 12.6, "electronic_permittivity": 4.26, "ionic_permittivity": 8.38, "refractive_index": 2.06, "principal_refractive_indices": [2.026, 2.062, 2.103], "birefringence": 0.077, "reflectance_below_the_gap": 0.121, "electronic_polarisability_Å3_per_formula_unit": 21.9, "static_permittivity_tensor": [[12.1, 0, -0.5], [0, 12.6, 0], [-0.5, 0, 13.3]], "electronic_permittivity_tensor": [[4.42, 0, -0.01], [0, 4.1, 0], [-0.01, 0, 4.25]], "born_charges_e": [{"site": "Sr1", "mean": 2.45, "tensor": [[2.89, 0, 0.07], [0, 2.01, 0], [0.15, 0, 2.45]]}, {"site": "Sr2", "mean": 2.56, "tensor": [[2.73, 0.05, -0.01], [-0.01, 2.69, 0.14], [-0.03, 0.16, 2.27]]}, {"site": "P1", "mean": 3.59, "tensor": [[3.34, 0, -0.28], [0, 3.46, 0], [-0.62, 0, 3.96]]}, {"site": "P2", "mean": 3.41, "tensor": [[3.69, -0.31, -0.04], [-0.5, 2.88, 0.11], [0.1, -0.3, 3.65]]}, {"site": "N1", "mean": -2.56, "tensor": [[-2.62, 0, -0.74], [0, -1.83, 0], [-1.08, 0, -3.23]]}, {"site": "N2", "mean": -2.59, "tensor": [[-3.42, 0.52, -0.01], [0.47, -2.24, -0.05], [-0.04, 0.02, -2.1]]}, {"site": "N3", "mean": -2.45, "tensor": [[-2.17, -0.37, -0.35], [-0.45, -2.95, -0.52], [-0.42, -0.65, -2.24]]}, {"site": "N4", "mean": -2.67, "tensor": [[-2.63, 0.31, 0.88], [0.43, -2.21, -0.24], [1.16, -0.12, -3.17]]}], "infrared_active_frequencies_cm-1": [97, 110, 115, 132, 139, 148, 153, 175, 187, 217, 250, 257, 335, 358, 364, 378, 395, 439, 448, 478, 510, 516, 585, 616, 669, 683, 719, 783, 799, 917, 1002, 1013, 1022, 1074, 1103, 1104], "permittivity_that_each_adds": [0.05, 0.96, 0.37, 0.01, 0.03, 0.05, 1.7, 1.08, 1.22, 0.67, 0.03, 0.11, 0.04, 0.01, 0.06, 0.02, 0.01, 0.0, 0.02, 0.38, 0.21, 0.0, 0.01, 0.0, 0.02, 0.17, 0.18, 0.13, 0.01, 0.33, 0.1, 0.09, 0.14, 0.0, 0.09, 0.07], "other_optical_frequencies_cm-1": [83, 96, 104, 110, 125, 144, 144, 155, 170, 174, 200, 220, 239, 269, 311, 318, 322, 361, 363, 403, 450, 450, 471, 513, 520, 525, 600, 669, 676, 752, 811, 837, 924, 978, 1021, 1031, 1061, 1080, 1103], "highest_polar_longitudinal_frequency_cm-1": 1169}, "structure": {"cell": {"a": 6.897, "b": 7.439, "c": 7.09, "beta": 104.86}, "sites": [["Sr", "2e", 0, 0.0387, 0.25], ["Sr", "4g", 0.2371, 0.3964, 0.9497], ["P", "2f", 0.5, 0.1313, 0.25], ["P", "4g", 0.3257, 0.2068, 0.5754], ["N", "2f", 0.5, 0.7004, 0.25], ["N", "4g", 0.1094, 0.283, 0.5694], ["N", "4g", 0.3267, 0.014, 0.0996], ["N", "4g", 0.3826, 0.2669, 0.3667]], "relaxed_in": "r²SCAN", "starting_structure": "a calculated one from the Open Quantum Materials Database"}, "ground_state": {"method": "r²SCAN", "program": "dft", "energy_above_hull_meV_per_atom": 0, "magnetic_order": "none"}, "notes_on_the_results": {"notes": ["The k-mesh may be coarse for the vibrations. It wasn't refined further, since a small error in their forces would change the static permittivity by under 4%.", "Of the 8.38 that the ions add to the mean permittivity, 1.70 comes from the vibration at 153 cm⁻¹ (kinetic energy 48% Sr, 28% N and 24% P), 1.22 from that at 187 cm⁻¹ (65% Sr, 21% N and 14% P) and 1.08 from that at 175 cm⁻¹ (54% N, 25% Sr and 21% P). The lowest vibration that adds 0.1 or more is at 110 cm⁻¹ (78% Sr, 11% N and 10% P), and adds 0.96. The polar vibrations' mean frequency, weighted by what each adds and taken over inverse squares, is 173 cm⁻¹.", "The lowest optical vibration's kinetic energy is 99% Sr, and the highest one's 87% N and 13% P.", "The structure's symmetry forbids piezoelectricity."]}, "run_times": {"this_property": ["r²SCAN DFPT Γ-point phonons, permittivity and Born charges with their ground state (26 atoms, 30 k-points, further k-points of its own for the field's response): 57 s on 16 vCPUs (AMD EPYC)."]}}